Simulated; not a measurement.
{"fragment": "CCCCC", "formula": "C5", "face": "CoAl(110)", "about": "Part of a network of reactions for the thermal atomic layer deposition of CoAl on itself. The slab was cut from the crystal at rev-vdW-DF2's lattice (a = 2.839 Å), and is 6.2 Å thick, with its lowest 50% of atoms held and Al and Co outermost. It's the face that NiAl and RhAl have lowest in rev-vdW-DF2, and its surface energy is 5% above that of CoAl's own lowest, (210), at the middle of the film's range of chemical potentials. In rev-vdW-DF2's tests of this slab with Cl, CO and an adatom, a finer k-mesh than the energies' moved an energy of adsorption by up to 0.02 eV (0.8%), a wider cell (where the site was the same) by 0.006 eV (0.3%), and more held layers by 0.04 eV (1.9%), where the percentages are of those energies' mean size. The clean slab has no moment in rev-vdW-DF2, but r²SCAN+rVV10 has a magnetic state that is 41 meV an atom lower, which isn't used.", "method": "Plane-wave PAW DFT. rev-vdW-DF2 made the structures and vibrations, from starts that learned potentials proposed, and r²SCAN+rVV10, optB88-vdW and RPBE are single points on those structures. optB88-vdW is close kin to rev-vdW-DF2, so their agreement shows little, and RPBE has no dispersion, so it binds large fragments too weakly. A star marks what is adsorbed. Each fragment is alone in its cell on a clean face, where a film that grows is crowded and rough. Energies are electronic, with no zero-point energy unless they say so. The slab is Al32Co32, with its lowest 32 atoms held, in a cell of 0.91 nm² by 22.5 Å, with a dipole correction. Its k-mesh is 2×2 shifted for structures and 3×3 shifted for energies, which are extrapolated from a Gaussian smearing of 0.2 eV. Each energy had a search for lower electronic states. rev-vdW-DF2's also tested for a magnet, and the other methods have spin only where it found one. Free molecules and solids were relaxed in rev-vdW-DF2 too, in cells and meshes of their own, and each method has one cutoff for them and the slab. Atoms count as bonded within 1.22 times the sum of their covalent radii plus 0.1 Å, and hollows of different stacking aren't told apart. Wavenumbers are with the slab held still, so by the reduced mass the stretch of a bond to one of its atoms is too low, by up to about half where that atom is much the lighter.", "search": "The learned potential PET-MAD relaxed 112 starts, which were made by docking it at random sites. It then tried 96 changes to the lowest. Another learned potential relaxed 144 more starts. DFT relaxed 5 of the proposed structures.", "known_errors": ["Against 9 binding energies of H, O and small molecules on Ru, Rh and Ir, derived from measurements, the mean absolute error was 0.33 eV (29% of the mean size) in rev-vdW-DF2, 0.49 (43%) in r²SCAN+rVV10, 0.33 (29%) in optB88-vdW and 0.29 (25%) in RPBE. In rev-vdW-DF2, all of them were too strong. RPBE's error is mostly that of NH₃ and two alkanes, which it binds too weakly or not at all. In rev-vdW-DF2, 7 differences between them of over 0.2 eV (0.61 on average) were 25% off, and 100% had the right sign. So rev-vdW-DF2 missed our pass mark (0.2 eV and 25%, with differences under 50% off and 85% right in sign). Trends between faces are barely tested. No measured case had a halogen, a precursor or a large ligand, or was on Mo or a compound.", "No measured case had B, Si, P, a bare cluster or a C–C scission, and the error in an energy of formation grows with each atom.", "A random 75 early fragments were searched again, about three times as hard and from another seed. In rev-vdW-DF2 that found a state over 0.1 eV lower (3% of a mean formation energy) in 6 of them, by at most 0.8 eV. The larger ones among them had had about 50 to 65 starts on PET-MAD, where later ones have 112."], "first_starts_that_became_something_else_on_PET-MAD": {"cyclo[C(CC)CC]*": 1}, "formation_energy_eV": {"reaction": "5 CH4(g) → CCCCC* + 10 H2(g)", "rev-vdW-DF2": 8.32, "r²SCAN+rVV10": 9.06, "optB88-vdW": 8.39, "RPBE": 9.91, "range": "1.59 eV, 18% of their mean size (0.74 eV without RPBE)", "signs": "agree"}, "formation_energy_per_atom_eV": {"rev-vdW-DF2": 1.66, "r²SCAN+rVV10": 1.81, "optB88-vdW": 1.68, "RPBE": 1.98}, "in_rev-vdW-DF2": {"bonded": "C to 1 Al and 2 Co (×3); C to 1 Co (×2)", "bonds_to_the_slab_Å": {"C1–Co(s)": [1.91, 2.01], "C1–Al(s)": [2.14], "C2–Co(s)": [2.02], "C3–Al(s)": [2.08], "C3–Co(s)": [2.31, 2.32], "C4–Co(s)": [2.02], "C5–Co(s)": [1.91, 2.01], "C5–Al(s)": [2.14]}, "own_bonds_Å": {"C1–C2": 1.33, "C2–C3": 1.38, "C3–C4": 1.38, "C4–C5": 1.33}, "bader_charge_e": -2.44, "bader_charges_e": {"C1": -0.69, "C2": -0.29, "C3": -0.48, "C4": -0.29, "C5": -0.69}, "work_function_eV": {"clean": 5.0, "with_it": 5.11}, "d_band_centre_of_the_bonded_atoms_when_clean_eV": -0.72, "largest_move_of_a_slab_atom_Å": 0.34, "wavenumbers_cm-1": "207 226 273 300 351 402 412 435 450 496 505 751 1252 1548 1623", "poses_and_their_eV_above_it_on_the_structures_mesh": [["C to 1 Al and 2 Co (×3); C to 1 Co (×2)", 0.0], ["C to 1 Al and 2 Co (×2); C to 1 Al and 1 Co (×2)", 0.07], ["C to 1 Al and 2 Co (×4); C to 1 Al", 0.46], ["C to 1 Al and 2 Co (×3); C to 2 Al and 1 Co (×2)", 0.5]], "structure_Å": "C1 0.00 0.00 1.24; C2 -0.64 -1.08 1.68; C3 -1.22 -2.31 1.44; C4 -2.19 -3.27 1.68; C5 -2.99 -4.23 1.24; Al(s) 1.56 -0.82 0.03; Co(s) 0.49 1.38 0.01; Co(s) -1.19 -0.69 -0.22; Al(s) -0.03 -3.15 -0.05; Co(s) -2.74 -2.88 -0.22; Al(s) -1.70 -5.43 0.03; Co(s) -4.12 -5.15 0.01"}, "run_times": ["a search for a fragment's poses with the learned potential PET-MAD (69 atoms): 528 s on 16 vCPUs (AMD EPYC).", "relaxations with a learned potential, and not DFT (69 atoms): 19 s on one shared H100.", "rev-vdW-DF2 relaxation of a slab, 6 runs (64 to 69 atoms): 17 to 135 s each on 16 vCPUs (AMD EPYC).", "rev-vdW-DF2 single point on a slab, with a search for lower electronic states, 4 runs (64 to 69 atoms): 11 to 352 s each on 16 vCPUs (AMD EPYC).", "r²SCAN+rVV10 single point on a slab, with a search for lower electronic states, 2 runs (64 to 69 atoms): 62 to 88 s each on 16 vCPUs (AMD EPYC, Intel Xeon).", "optB88-vdW single point on a slab, with a search for lower electronic states, 2 runs (64 to 69 atoms): 23 to 27 s each on 16 vCPUs (AMD EPYC).", "RPBE single point on a slab, with a search for lower electronic states, 2 runs (64 to 69 atoms): 15 to 25 s each on 16 vCPUs (AMD EPYC).", "rev-vdW-DF2 force constants of an adsorbate by finite differences in the DFT code (69 atoms): 184 s on 16 vCPUs (AMD EPYC)."]}